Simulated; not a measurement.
{"formula": "CuZn2AlS4", "space_group": "I-42m", "property": "surface energy and band edges", "of": {"face": "(1 1 0)", "terminations": ["Zn2S2, with CuAlS2 at 1.89 Å beneath it as cut", "CuAlS2, with Zn2S2 at 1.89 Å beneath it as cut"]}, "method": {"name": "r²SCAN on a slab, with HSE06 for the band edges that are marked so", "program": "dft", "known_error": "In our tests on ten faces, ionisation energies were on average 0.4 eV off in HSE06 and 0.8 in r²SCAN, and up to 1.1 and 1.7 too low (MgO), and seven faces' affinities 0.3 and 0.4 eV off on average, and up to 0.9 and 1.2; the surface energy is untested."}, "notes": ["The cut breaks 5.0 Zn–S (2.33 Å), 2.5 Al–S (2.26 Å) and 2.5 Cu–S (2.31 Å) bonds per nm², for the two new faces together.", "The slab's two sides differ, so its energy and stress are their means, and any pair of numbers is in the order of the terminations.", "The slab is bare and stoichiometric. A learned potential (PET-OMat) chose its cut and starting positions, from which r²SCAN relaxed it, with its middle held. A reconstruction may have been missed.", "The remaining notes are on the crystal's structure and ground state.", "r²SCAN puts Cu's and Ag's filled d levels too high, so such a compound's gap is typically 0.6 to 1.1 eV too narrow, and can close."], "structure": {"cell": {"a": 5.343, "c": 10.63}, "sites": [["Cu", "2a", 0, 0, 0], ["Zn", "4d", 0, 0.5, 0.25], ["Al", "2b", 0, 0, 0.5], ["S", "8i", 0.2463, 0.2463, 0.3786]], "relaxed_in": "r²SCAN", "starting_structure": "a calculated one, made by putting other elements into a structure from the Materials Project or the Crystallography Open Database and relaxing it with the learned potential PET-OMat", "slab": {"atoms": 40, "thickness_A": 18.9, "surface_cell": {"a": 6.52, "b": 6.52, "gamma": 109.2}}}, "values": {"mean_surface_energy_J_per_m2": 0.61, "ionisation_energy_eV": [5.72, 5.6], "electron_affinity_eV": [3.52, 3.41], "ionisation_energy_hse06_eV": [6.43, 6.3], "electron_affinity_hse06_eV": [3.34, 3.22], "mean_tensile_surface_stress_averaged_over_directions_N_per_m": 0.2, "outer_atoms_move_out_from_slab_middle_A": [{"S": {"least": 0.02, "greatest": 0.28}, "Zn": -0.45}, {"Cu": -0.49, "Al": -0.47, "S": 0.13}]}, "ground_state": {"method": "r²SCAN", "program": "dft", "energy_above_hull_meV_per_atom": 1, "magnetic_order": "none"}, "run_times": {"this_property": ["The learned potential PET-OMat, first guess at the structure, which DFT may not use (8 atoms): 9 s on 4 vCPUs (Intel Xeon).", "The learned potential PET-OMat, screening and relaxations of candidate slabs, 3 runs (at most 128 atoms): from 30 s (1 face) to 3.0 min (13 faces) on 16 vCPUs (Intel Xeon), summing to 4.5 min.", "r²SCAN single point, 5 runs (cell with vacuum): from 15 s (40 atoms, 16 k-points) to 47 s (80 atoms, 8 k-points) on 16 vCPUs, summing to 2.1 min.", "r²SCAN single point, 8 runs: from 9 s (8 atoms, 112 k-points) to 39 s (24 atoms, 16 k-points, cell with vacuum) on 4 vCPUs, summing to 2.9 min.", "r²SCAN relaxation in a fixed cell, 2 runs (24 atoms, 9 k-points, cell with vacuum): 12 s (4 steps) and 57 s (5 steps) on 4 vCPUs.", "r²SCAN relaxation in a fixed cell, 4 runs (cell with vacuum): from 10 s (32 atoms, 9 k-points, 2 steps) to 46 s (80 atoms, 6 k-points, 4 steps) on 16 vCPUs (AMD EPYC), summing to 97 s.", "r²SCAN single point with band energies, 3 runs (cell with vacuum): from 26 s (32 atoms, 16 k-points, bands at 28 k-points) to 2.0 min (80 atoms, 8 k-points, bands at 18 k-points) on 16 vCPUs (AMD EPYC), summing to 3.0 min.", "r²SCAN single point with band energies (8 atoms, 75 k-points, bands at 1 k-point): 7 s on 4 vCPUs (AMD EPYC).", "HSE06 single point (8 atoms, 75 k-points): 8 s on 16 vCPUs (AMD EPYC).", "HSE06 single point, 3 runs (cell with vacuum): from 2.7 min (24 atoms, 4 k-points) to 28 min (48 atoms, 6 k-points) on 16 vCPUs (AMD EPYC), summing to 33 min.", "Together these used 12 vCPU-hours.", "These runs were for 3 cuts of its faces together."]}}